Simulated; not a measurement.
{"reaction": "MoO2(tBu-amd)2 → MoO2(tBu-amd) + tBu-amd", "what": "Loss of tBu-amd from bis(N,N'-di-tert-butylacetamidinato)dioxomolybdenum as a radical, in the gas", "ligands": {"tBu-amd": "N,N'-di-tert-butylacetamidinato"}, "about": "Each species is calculated as one uncharged molecule in vacuum, in its lowest form found, whatever its form in a real solid, liquid or vapour. Molecules are chosen to fill series, and some have never been made.", "series": ["Loss of X from MoO2X2 as a radical, in the gas"], "method": {"program": "The DFT code, in Gaussian basis sets, with all electrons and scalar relativity (X2C).", "structures": "Shapes, conformers and spins were searched with the learned potential OrbMol-v2. The lowest few of each spin were then relaxed in PBE0-D3(BJ), which also gave the harmonic vibrations. That used x2c-TZVPPall on C and H, and the energies' basis on other atoms.", "energies": "Single points on those structures, each with a search for lower electronic states, in x2c-TZVPPall (quadruple zeta from K on) with added diffuse functions, and with no counterpoise correction. Open shells are unrestricted, and so is a singlet where that lowers it. Each species has the spin that is lowest in ωB97M-V, which is the main method. ωB97M(2) is a double hybrid. Its second-order term can fail badly for a partly filled d shell, above all in the first row.", "thermal_terms": "An ideal gas at 1 bar, of rigid rotors with PBE0-D3(BJ)'s unscaled harmonic vibrations. The entropy of modes under about 100 cm⁻¹ is damped by Grimme's formula. Only one conformer counts, so entropies and free energies of floppy molecules are rough. All the methods share these terms, and the spin–orbit shift.", "charges_and_bond_orders": "Intrinsic charges and spin populations come from the DFT code's own form of intrinsic atomic orbitals, and bond orders are Wiberg–Mayer indices in similar orbitals.", "spin_orbit_coupling": "Its shift is that of self-consistent two-component PBE0, in a triple-zeta basis with spin–orbit core potentials on heavy atoms. A light degenerate radical has its first-order lowering instead, and a free F, Cl or Br atom has its hydride's shift plus that lowering (an atom's from the DFT code's built-in PBE atom)."}, "check_against_measurements": "This reaction counts as unchecked, as the check had too few cases like it. On 30 measured transition metals' bond enthalpies (nearly all to F, Cl or methyl, and none of them to Zr or Hf), ωB97M-V is off by a mean of 18 kJ/mol (4.8%), and passes the marks that were set beforehand.", "check_of_the_search": "Of 139 random reactions that were searched again, with 2.5 times the effort and other random starts, 0 of 263 species and 2 of 32 saddles came out over 4 kJ/mol lower. The largest fall in a barrier was 41 kJ/mol (13%). The reaction enthalpies moved by a mean of 0.1 kJ/mol (0.04%). That leaves out 1 whose repeat hadn't ended.", "products_less_reactants": {"enthalpy_at_298_K_kJ_per_mol": {"ωB97M-V": 246.2, "PBE0-D3(BJ)": 229.4, "r²SCAN-D4": 243.3, "ωB97M(2)": 279.2}, "agreement": "The 4 values agree on its sign. They span 50 kJ/mol, or 20% of ωB97M-V's.", "its_parts_kJ_per_mol": {"ωB97M-V electronic energy": 261.0, "spin–orbit shift": -0.2, "PBE0-D3(BJ) zero-point energy": -17.2, "heating to 298 K": 2.6}, "PBE0-D3(BJ)_entropy_at_298_K_J_per_mol_K": 255, "ωB97M-V_Gibbs_energy_at_1_bar_kJ_per_mol": {"298 K": 170, "500 K": 117, "700 K": 65}, "D3(BJ)_dispersion's_part_of_PBE0's_value_kJ_per_mol": 52.8}, "the_broken_bond_in_PBE0-D3(BJ)": {"ligand": "tBu-amd", "binds": "by 2 of its 2 possible donor atoms", "distances_Å": {"Mo–N": [2.115, 2.303]}, "sum_of_those_bonds'_orders": 0.87, "ligand's_intrinsic_charge_e": -0.3, "ligand's_Bader_charge_e": -0.47, "electronic_energy_to_part_the_unrelaxed_fragments_kJ_per_mol": 406, "their_relaxation_afterwards_kJ_per_mol": {"the rest": -125, "the ligand": -37}}, "ceilings_on_the_rate": {"method": "A rough ceiling, as no path was searched: the equilibrium constant, times the rate at which the two products would rejoin if every collision of hard spheres 5 Å across did so, and at most kT/h. A barrier to rejoining, a change of spin or the need to line up makes the real rate lower, perhaps by powers of ten. It's the forward rate alone, in the high-pressure limit, so a small molecule at a reactor's pressure can be far slower, and a surface far faster. The rates aren't checked against measurements, and an error of 10 kJ/mol changes one 8-fold at 300 °C. The methods share their entropies, whose error can be tenfold too, and isn't in the spread.", "200 °C": {"log10_of_the_rate_per_s": {"ωB97M-V": -4.2, "PBE0-D3(BJ)": -2.3, "r²SCAN-D4": -3.8, "ωB97M(2)": -7.8}, "spread_across_methods_in_powers_of_ten": 5.5, "in_ωB97M-V": {"set_by": "the products' parting", "ΔH_kJ_per_mol": 245, "log10_of_the_prefactor_of_exp(−ΔH/RT)_per_s": 22.9}}, "300 °C": {"log10_of_the_rate_per_s": {"ωB97M-V": 0.6, "PBE0-D3(BJ)": 2.1, "r²SCAN-D4": 0.8, "ωB97M(2)": -2.4}, "spread_across_methods_in_powers_of_ten": 4.5, "in_ωB97M-V": {"set_by": "the products' parting", "ΔH_kJ_per_mol": 244, "log10_of_the_prefactor_of_exp(−ΔH/RT)_per_s": 22.8}}, "400 °C": {"log10_of_the_rate_per_s": {"ωB97M-V": 3.9, "PBE0-D3(BJ)": 5.2, "r²SCAN-D4": 4.1, "ωB97M(2)": 1.3}, "spread_across_methods_in_powers_of_ten": 3.9, "in_ωB97M-V": {"set_by": "the products' parting", "ΔH_kJ_per_mol": 243, "log10_of_the_prefactor_of_exp(−ΔH/RT)_per_s": 22.7}}}, "species": [{"species": "MoO2(tBu-amd)2", "name": "bis(N,N'-di-tert-butylacetamidinato)dioxomolybdenum", "formula": "C20H42MoN4O2", "spin": "singlet", "starts_relaxed": {"by the learned potential": 48, "by DFT, until clearly higher": 2}, "in_PBE0-D3(BJ)": {"bonds_to_the_centre": [{"ligand": "O", "count": 2, "distances_Å": {"Mo–O": 1.684}, "bond_order": 1.8, "relaxed_force_constant_N_per_m": 775, "ligand's_intrinsic_charge_e": -0.55}, {"ligand": "tBu-amd", "count": 2, "binds": "by 2 of its 2 possible donor atoms", "distances_Å": {"Mo–N": [2.115, 2.303]}, "sum_of_those_bonds'_orders": 0.87, "ligand's_intrinsic_charge_e": -0.3}], "angles_degrees": {"N–Mo–N": [59, 80, 97, 98, 151], "N–Mo–O": [91, 92, 96, 101, 152], "O–Mo–O": [107]}, "centre's_charge_e": {"intrinsic": 1.7, "Bader": 2.64}, "dipole_moment_D": 4.08, "highest_filled_level_eV": -5.9, "orbital_gap_eV": 4.42, "zero_point_energy_kJ_per_mol": 1599.4, "entropy_at_298_K_J_per_mol_K": 835, "strongest_harmonic_infrared_bands_[cm⁻¹,km/mol]": [[1233, 306], [1267, 176], [1441, 310], [1617, 513], [3139, 297]], "atoms_Å": "Mo 0.000 0.000 0.000; O -0.748 1.054 -1.080; O 1.662 0.195 -0.192; C 0.766 -2.160 -3.295; C -0.572 -2.005 -2.567; C -1.483 -3.215 -2.814; C -1.284 -0.804 -3.182; N -0.343 -1.753 -1.132; C 0.111 -2.649 -0.232; C 0.347 -4.096 -0.538; N 0.305 -2.086 0.928; C 0.865 -2.694 2.131; C 2.347 -3.028 1.945; C 0.770 -1.653 3.241; C 0.059 -3.911 2.595; H 1.335 -3.026 -2.955; H 0.600 -2.271 -4.368; H 1.379 -1.273 -3.131; H -1.010 -4.172 -2.610; H -2.386 -3.140 -2.208; H -1.783 -3.224 -3.863; H -1.499 -1.021 -4.229; H -0.677 0.096 -3.132; H -2.226 -0.597 -2.674; H 1.057 -4.528 0.156; H 0.726 -4.234 -1.544; H -0.591 -4.648 -0.452; H 2.881 -2.137 1.611; H 2.518 -3.814 1.210; H 2.781 -3.360 2.891; H 1.335 -0.762 2.976; H 1.169 -2.059 4.172; H -0.268 -1.359 3.402; H -0.995 -3.644 2.686; H 0.136 -4.766 1.926; H 0.413 -4.231 3.577; C 2.112 2.044 1.930; C 0.664 2.187 2.387; C 0.693 2.141 3.921; C 0.160 3.541 1.882; N -0.140 1.097 1.804; C -1.425 0.814 2.097; C -2.197 1.481 3.194; N -1.888 -0.118 1.313; C -3.243 -0.662 1.280; C -3.240 -1.811 0.279; C -4.246 0.379 0.775; C -3.664 -1.252 2.629; H 2.523 1.073 2.209; H 2.209 2.146 0.852; H 2.710 2.822 2.408; H -0.243 2.435 4.388; H 1.461 2.827 4.281; H 0.951 1.139 4.266; H 0.801 4.344 2.253; H -0.860 3.759 2.199; H 0.181 3.558 0.792; H -1.949 2.535 3.271; H -1.960 1.009 4.149; H -3.264 1.394 3.029; H -4.234 -2.259 0.219; H -2.957 -1.454 -0.709; H -2.526 -2.578 0.580; H -3.908 0.772 -0.186; H -4.368 1.222 1.455; H -5.227 -0.080 0.636; H -3.798 -0.505 3.409; H -2.913 -1.967 2.969; H -4.612 -1.783 2.518"}}, {"species": "MoO2(tBu-amd)", "name": "(N,N'-di-tert-butylacetamidinato)dioxomolybdenum", "formula": "C10H21MoN2O2", "spin": "doublet", "⟨S²⟩_in_ωB97M-V": 0.754, "starts_relaxed": {"by the learned potential": 32, "by DFT, until clearly higher": 1}, "in_PBE0-D3(BJ)": {"bonds_to_the_centre": [{"ligand": "O", "count": 2, "distances_Å": {"Mo–O": 1.697}, "bond_order": 1.75, "relaxed_force_constant_N_per_m": 752, "ligand's_intrinsic_charge_e": -0.65}, {"ligand": "tBu-amd", "count": 1, "binds": "by 2 of its 2 possible donor atoms", "distances_Å": {"Mo–N": [2.081, 2.082]}, "sum_of_those_bonds'_orders": 1.1, "ligand's_intrinsic_charge_e": -0.18}], "angles_degrees": {"N–Mo–N": [63], "N–Mo–O": [116], "O–Mo–O": [118]}, "centre's_charge_e": {"intrinsic": 1.49, "Bader": 2.28}, "centre's_intrinsic_spin_population": 0.95, "dipole_moment_D": 7.44, "highest_filled_level_eV": -5.67, "orbital_gap_eV": 3.87, "zero_point_energy_kJ_per_mol": 805.1, "entropy_at_298_K_J_per_mol_K": 581, "strongest_harmonic_infrared_bands_[cm⁻¹,km/mol]": [[962, 287], [1004, 159], [1240, 174], [1541, 515], [3138, 151]], "atoms_Å": "Mo 0.000 0.000 0.000; O -1.536 0.450 0.565; O 1.349 0.837 0.602; C 1.871 -3.760 0.337; C 0.441 -3.231 0.434; C 0.183 -2.799 1.874; C -0.579 -4.306 0.065; N 0.277 -2.028 -0.380; C 0.276 -1.872 -1.700; C 0.411 -2.975 -2.699; N 0.104 -0.587 -1.994; C 0.041 0.090 -3.288; C -0.337 1.537 -2.983; C 1.407 0.082 -3.972; C -1.038 -0.509 -4.188; H 2.008 -4.593 1.028; H 2.119 -4.118 -0.663; H 2.579 -2.974 0.602; H 0.292 -3.649 2.548; H 0.895 -2.028 2.179; H -0.826 -2.397 1.982; H -1.589 -3.894 0.092; H -0.527 -5.124 0.785; H -0.406 -4.730 -0.924; H 1.009 -3.789 -2.303; H 0.864 -2.616 -3.618; H -0.580 -3.365 -2.938; H -1.303 1.585 -2.477; H -0.401 2.113 -3.908; H 0.412 2.004 -2.341; H 1.732 -0.921 -4.250; H 1.372 0.681 -4.884; H 2.159 0.511 -3.309; H -0.796 -1.517 -4.522; H -1.159 0.110 -5.079; H -1.994 -0.538 -3.663"}}, {"species": "tBu-amd", "name": "the neutral radical of the N,N'-di-tert-butylacetamidinato ligand", "formula": "C10H21N2", "smiles": "CC([N]C(C)(C)C)=NC(C)(C)C", "spin": "doublet", "⟨S²⟩_in_ωB97M-V": 0.786}], "run_times": ["search over shapes, conformers and spins, with the learned potential OrbMol-v2, 3 runs (33 to 69 atoms): 222 to 1,258 s each on 4 vCPUs (AMD EPYC).", "PBE0-D3(BJ) relaxations and vibrations, in the DFT code (69 atoms): 118 s on one H200.", "single points in four functionals, with PBE0's charges and bond orders, in the DFT code (69 atoms): 60 s on one H200.", "PBE0-D3(BJ) relaxations and vibrations, in the DFT code, 2 runs (33 to 36 atoms): 254 to 991 s each on 16 vCPUs (AMD EPYC).", "single points in four functionals, with PBE0's charges and bond orders, in the DFT code, 2 runs (33 to 36 atoms): 220 to 335 s each on 16 vCPUs (AMD EPYC).", "PBE0 single points without and with spin–orbit coupling, in the DFT code (69 atoms): 87 s on 32 vCPUs (Intel Xeon).", "PBE0 single points without and with spin–orbit coupling, in the DFT code (36 atoms): 231 s on 16 vCPUs (AMD EPYC).", "PBE0 single points without and with spin–orbit coupling, in the DFT code (33 atoms): 160 s on 8 vCPUs (AMD EPYC).", "PBE0-D3(BJ) single points of the two unrelaxed fragments, in the DFT code (36 atoms): 31 s on 32 vCPUs (AMD EPYC)."]}